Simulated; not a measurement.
{"formula": "Sc4HfN4", "space_group": "I4/m", "property": "Bader charges", "method": {"name": "r²SCAN, with Bader's analysis of the density", "program": "our DFT code", "known_error": "In our tests on over 100 crystals, our DFT code's and VASP's mean charges of an element differed by 0.01 e in the median, and by about 0.3 e at most, in perchlorates, where our DFT code's match a calculation with all the electrons."}, "notes": ["A Bader charge is not an oxidation state: in a salt it's usually smaller, and in an alloy it also counts how the atoms share the space.", "Our own script averages the atoms' charges, and gives any maximum of the density on a bond between two like atoms of a non-metal or metalloid to those atoms.", "Electrons between the atoms, as in an electride, count as an atom's unless the density has a maximum there.", "The values leave out spin–orbit coupling."], "values": {"mean_charges_e": {"Sc": 1.7, "Hf": 1.06, "N": -1.97}, "mean_basin_volumes_Å3": {"Sc": 9.7, "Hf": 20.1, "N": 14.1}}, "structure": {"cell": {"a": 7.157, "c": 4.5}, "sites": [["Sc", "8h", 0.1875, 0.3914, 0], ["Hf", "2a", 0, 0, 0], ["N", "8h", 0.0972, 0.7061, 0]], "relaxed_in": "r²SCAN", "starting_structure": "a calculated one from the Alexandria database"}, "ground_state": {"method": "r²SCAN", "program": "our DFT code", "energy_above_hull_meV_per_atom": 58, "magnetic_order": "none"}, "run_times": {"this_property": ["Our DFT code, r²SCAN single point with Bader charges (9 atoms, 768 k-points): 21 s on 4 vCPUs (AMD EPYC)."]}}